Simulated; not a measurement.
{"series": "Ions by the loss of Br from MBr3(SMe2), in the gas", "what_changes": "the central atom, M", "about": "These values are gathered from the members' own records, and the series may have further members that aren't given here. A pair of members is compared in the methods that have both. The methods disagree on it if two put it in opposite orders, each by more than any stated margin, and it's otherwise too close to tell if one is within that margin. Signs are counted likewise. A percentage is null where the mean size is within the margin. Agreement between methods doesn't show that they're right.", "quantities": [{"quantity": "the threshold at 0 K of dissociative attachment, with the electron on what is lost, in eV", "methods_and_checks": ["A threshold is the least energy that an electron has to bring for the parts at rest, with no barrier or resonance calculated, and a negative one means that the step gives out energy. Single points in PySCF, in a triple-zeta basis with diffuse functions (quadruple zeta for CCSD(T)), on ωB97X-D3(BJ) structures, with a shared spin–orbit shift and, unless the value is vertical, zero-point energy. A member may never have been made. Each ion has the lowest form that any start reached. Other isomers weren't searched for, and may lie lower. Thresholds of attachment aren't checked against measurements."], "members": [{"member": "e⁻ + BBr3(SMe2) → BBr2(SMe2) + Br⁻", "ωB97M-V": 0.71, "PBE0-D3(BJ)": 0.59, "r²SCAN-D4": 0.42, "B2GP-PLYP-D3(BJ)": 0.7, "CCSD(T)": 0.67}, {"member": "e⁻ + AlBr3(SMe2) → AlBr2(SMe2) + Br⁻", "ωB97M-V": 1.28, "PBE0-D3(BJ)": 1.13, "r²SCAN-D4": 1.08, "B2GP-PLYP-D3(BJ)": 1.25, "CCSD(T)": 1.22}, {"member": "e⁻ + GaBr3(SMe2) → GaBr2(SMe2) + Br⁻", "ωB97M-V": 0.45, "PBE0-D3(BJ)": 0.47, "r²SCAN-D4": 0.39, "B2GP-PLYP-D3(BJ)": 0.57, "CCSD(T)": 0.53}, {"member": "e⁻ + InBr3(SMe2) → InBr2(SMe2) + Br⁻", "ωB97M-V": 0.14, "PBE0-D3(BJ)": 0.12, "r²SCAN-D4": 0.05, "B2GP-PLYP-D3(BJ)": 0.2, "CCSD(T)": 0.17}], "agreement": {"margin": 0.05, "all methods": {"on_each_member's_sign": {"agree": 3, "disagree": 0, "too_close_to_tell": 1}, "on_each_pair's_order": {"agree": 5, "disagree": 0, "too_close_to_tell": 1}}, "PBE0-D3(BJ) against ωB97M-V": {"on_each_member's_sign": {"agree": 4, "disagree": 0}, "on_each_pair's_order": {"agree": 6, "disagree": 0}, "mean_difference": -0.0675, "mean_absolute_difference_as_percent_of_the_mean_size": 12.0, "mean_absolute_difference_in_changes_between_members_as_percent_of_their_mean_size": 16.6}, "r²SCAN-D4 against ωB97M-V": {"on_each_member's_sign": {"agree": 3, "disagree": 0, "too_close_to_tell": 1}, "on_each_pair's_order": {"agree": 5, "disagree": 0, "too_close_to_tell": 1}, "mean_difference": -0.16, "mean_absolute_difference_as_percent_of_the_mean_size": 24.8, "mean_absolute_difference_in_changes_between_members_as_percent_of_their_mean_size": 21.7}, "B2GP-PLYP-D3(BJ) against ωB97M-V": {"on_each_member's_sign": {"agree": 4, "disagree": 0}, "on_each_pair's_order": {"agree": 6, "disagree": 0}, "mean_difference": 0.035, "mean_absolute_difference_as_percent_of_the_mean_size": 8.5, "mean_absolute_difference_in_changes_between_members_as_percent_of_their_mean_size": 14.1}, "CCSD(T) against ωB97M-V": {"on_each_member's_sign": {"agree": 4, "disagree": 0}, "on_each_pair's_order": {"agree": 6, "disagree": 0}, "mean_difference": 0.0025, "mean_absolute_difference_as_percent_of_the_mean_size": 8.1, "mean_absolute_difference_in_changes_between_members_as_percent_of_their_mean_size": 13.3}}}, {"quantity": "the threshold at 0 K of dissociative ionisation, in eV", "methods_and_checks": ["A threshold is the least energy that an electron has to bring for the parts at rest, with no barrier or resonance calculated, and a negative one means that the step gives out energy. Single points in PySCF, in a triple-zeta basis with diffuse functions (quadruple zeta for CCSD(T)), on ωB97X-D3(BJ) structures, with a shared spin–orbit shift and, unless the value is vertical, zero-point energy. A member may never have been made. Each ion has the lowest form that any start reached. Other isomers weren't searched for, and may lie lower. The check that follows covers only the members that are marked as within it. On 16 measured thresholds of dissociative ionisation (of halomethanes, three hydrides and three carbonyls), ωB97M-V is off by a mean of 0.25 eV (2.1%), which passes the limit of 3% that was set beforehand, as do its trends."], "members": [{"member": "e⁻ + BBr3(SMe2) → BBr2(SMe2)⁺ + Br + 2 e⁻", "ωB97M-V": 9.52, "PBE0-D3(BJ)": 9.59, "r²SCAN-D4": 9.55, "B2GP-PLYP-D3(BJ)": 9.52, "CCSD(T)": 9.59}, {"member": "e⁻ + AlBr3(SMe2) → AlBr2(SMe2)⁺ + Br + 2 e⁻", "ωB97M-V": 10.37, "PBE0-D3(BJ)": 10.42, "r²SCAN-D4": 10.45, "B2GP-PLYP-D3(BJ)": 10.4, "CCSD(T)": 10.43}, {"member": "e⁻ + GaBr3(SMe2) → GaBr2(SMe2)⁺ + Br + 2 e⁻", "ωB97M-V": 10.06, "PBE0-D3(BJ)": 10.1, "r²SCAN-D4": 10.16, "B2GP-PLYP-D3(BJ)": 10.12, "CCSD(T)": 10.14}, {"member": "e⁻ + InBr3(SMe2) → InBr2(SMe2)⁺ + Br + 2 e⁻", "ωB97M-V": 10.02, "PBE0-D3(BJ)": 10.03, "r²SCAN-D4": 10.1, "B2GP-PLYP-D3(BJ)": 10.06, "CCSD(T)": 10.09}], "agreement": {"margin": 0.05, "all methods": {"on_each_member's_sign": {"agree": 4, "disagree": 0}, "on_each_pair's_order": {"agree": 5, "disagree": 0, "too_close_to_tell": 1}}, "PBE0-D3(BJ) against ωB97M-V": {"on_each_member's_sign": {"agree": 4, "disagree": 0}, "on_each_pair's_order": {"agree": 5, "disagree": 0, "too_close_to_tell": 1}, "mean_difference": 0.0425, "mean_absolute_difference_as_percent_of_the_mean_size": 0.4, "mean_absolute_difference_in_changes_between_members_as_percent_of_their_mean_size": 7.3}, "r²SCAN-D4 against ωB97M-V": {"on_each_member's_sign": {"agree": 4, "disagree": 0}, "on_each_pair's_order": {"agree": 5, "disagree": 0, "too_close_to_tell": 1}, "mean_difference": 0.0725, "mean_absolute_difference_as_percent_of_the_mean_size": 0.7, "mean_absolute_difference_in_changes_between_members_as_percent_of_their_mean_size": 8.1}, "B2GP-PLYP-D3(BJ) against ωB97M-V": {"on_each_member's_sign": {"agree": 4, "disagree": 0}, "on_each_pair's_order": {"agree": 5, "disagree": 0, "too_close_to_tell": 1}, "mean_difference": 0.0325, "mean_absolute_difference_as_percent_of_the_mean_size": 0.3, "mean_absolute_difference_in_changes_between_members_as_percent_of_their_mean_size": 7.3}, "CCSD(T) against ωB97M-V": {"on_each_member's_sign": {"agree": 4, "disagree": 0}, "on_each_pair's_order": {"agree": 5, "disagree": 0, "too_close_to_tell": 1}, "mean_difference": 0.07, "mean_absolute_difference_as_percent_of_the_mean_size": 0.7, "mean_absolute_difference_in_changes_between_members_as_percent_of_their_mean_size": 2.3}}}, {"quantity": "the threshold at 0 K of dissociative attachment, with the electron on what remains, in eV", "methods_and_checks": ["A threshold is the least energy that an electron has to bring for the parts at rest, with no barrier or resonance calculated, and a negative one means that the step gives out energy. Single points in PySCF, in a triple-zeta basis with diffuse functions (quadruple zeta for CCSD(T)), on ωB97X-D3(BJ) structures, with a shared spin–orbit shift and, unless the value is vertical, zero-point energy. A member may never have been made. Each ion has the lowest form that any start reached. Other isomers weren't searched for, and may lie lower. Thresholds of attachment aren't checked against measurements."], "members": [{"member": "e⁻ + BBr3(SMe2) → BBr2(SMe2)⁻ (rearranged) + Br", "note": "BBr2(SMe2)⁻ has 1 stretched or broken C–S bond (2.87 Å) and 1 new B–C contact at a bonding distance (1.60 Å). So this value isn't comparable with an intact ion's. That form came from a start with a ligand already split, which anions with most other ligands didn't have.", "ωB97M-V": -0.85, "PBE0-D3(BJ)": -0.64, "r²SCAN-D4": -0.68, "B2GP-PLYP-D3(BJ)": -0.77, "CCSD(T)": -0.86}, {"member": "e⁻ + AlBr3(SMe2) → AlBr2(SMe2)⁻ (rearranged) + Br", "note": "AlBr2(SMe2)⁻ has 1 stretched or broken C–S bond (3.49 Å) and 1 new Al–C contact at a bonding distance (1.96 Å). So this value isn't comparable with an intact ion's. That form came from a start with a ligand already split, which anions with most other ligands didn't have.", "ωB97M-V": -0.09, "PBE0-D3(BJ)": 0.11, "r²SCAN-D4": 0.07, "B2GP-PLYP-D3(BJ)": 0.0, "CCSD(T)": -0.1}, {"member": "e⁻ + GaBr3(SMe2) → GaBr2(SMe2)⁻ (rearranged) + Br", "note": "GaBr2(SMe2)⁻ has 1 stretched or broken C–S bond (3.58 Å) and 1 new Ga–C contact at a bonding distance (1.98 Å). So this value isn't comparable with an intact ion's. That form came from a start with a ligand already split, which anions with most other ligands didn't have.", "ωB97M-V": -0.34, "PBE0-D3(BJ)": -0.13, "r²SCAN-D4": -0.17, "B2GP-PLYP-D3(BJ)": -0.24, "CCSD(T)": -0.36}, {"member": "e⁻ + InBr3(SMe2) → InBr2(SMe2)⁻ (rearranged) + Br", "note": "InBr2(SMe2)⁻ has 1 stretched or broken C–S bond (3.94 Å) and 1 new In–C contact at a bonding distance (2.15 Å). So this value isn't comparable with an intact ion's. That form came from a start with a ligand already split, which anions with most other ligands didn't have.", "ωB97M-V": -0.22, "PBE0-D3(BJ)": -0.01, "r²SCAN-D4": -0.04, "B2GP-PLYP-D3(BJ)": -0.12, "CCSD(T)": -0.24}], "agreement": {"margin": 0.05, "all methods": {"on_each_member's_sign": {"agree": 2, "disagree": 1, "too_close_to_tell": 1}, "on_each_pair's_order": {"agree": 6, "disagree": 0}}, "PBE0-D3(BJ) against ωB97M-V": {"on_each_member's_sign": {"agree": 2, "disagree": 1, "too_close_to_tell": 1}, "on_each_pair's_order": {"agree": 6, "disagree": 0}, "mean_difference": 0.207, "mean_absolute_difference_as_percent_of_the_mean_size": 55.3, "mean_absolute_difference_in_changes_between_members_as_percent_of_their_mean_size": 1.3}, "r²SCAN-D4 against ωB97M-V": {"on_each_member's_sign": {"agree": 2, "disagree": 1, "too_close_to_tell": 1}, "on_each_pair's_order": {"agree": 6, "disagree": 0}, "mean_difference": 0.17, "mean_absolute_difference_as_percent_of_the_mean_size": 45.3, "mean_absolute_difference_in_changes_between_members_as_percent_of_their_mean_size": 2.5}, "B2GP-PLYP-D3(BJ) against ωB97M-V": {"on_each_member's_sign": {"agree": 3, "disagree": 0, "too_close_to_tell": 1}, "on_each_pair's_order": {"agree": 6, "disagree": 0}, "mean_difference": 0.0925, "mean_absolute_difference_as_percent_of_the_mean_size": 24.7, "mean_absolute_difference_in_changes_between_members_as_percent_of_their_mean_size": 2.9}, "CCSD(T) against ωB97M-V": {"on_each_member's_sign": {"agree": 4, "disagree": 0}, "on_each_pair's_order": {"agree": 6, "disagree": 0}, "mean_difference": -0.015, "mean_absolute_difference_as_percent_of_the_mean_size": 4.0, "mean_absolute_difference_in_changes_between_members_as_percent_of_their_mean_size": 1.7}}}]}